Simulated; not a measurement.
{"series": "Wet etching by water, with 1 further water molecule: Si–NHSiH₃, with NH₂ or F on the centre", "what_changes": "the number of F groups on the centre", "about": "These values are gathered from the members' own records, and the series may have further members that aren't given here. A pair of members is compared in the methods that have both. The methods disagree on it if two put it in opposite orders, each by more than any stated margin, and it's otherwise too close to tell if one is within that margin. Signs are counted likewise. A percentage is null where the mean size is within the margin. Agreement between methods doesn't show that they're right.", "quantities": [{"quantity": "the free-energy barrier at 25 °C, in kJ/mol, as the largest rise from the separate reactants, their complex or an intermediate", "methods_and_checks": ["Each cluster is a free molecule, whose name gives the bond that breaks after a dash, or as atoms 1 and 2 of its SMILES, and one step's rate isn't a film's etch rate. The functionals' values are def2-TZVPD single points by PySCF 2.15.1, in SMD water unless another continuum is named, on B3LYP-D4's structures, which a learned potential proposed, and with B3LYP-D4's vibrations. Any CCSD(T) is Psi4 1.11's DLPNO, with MP2's correction to the basis limit and ωB97M-V's solvation. The separate reactants are the cluster alone, and the etchant with its waters, each at 1 mol/L but for water, which is pure. Every method's barrier is along the path whose top is the lowest found by ωB97M-V, though it may start from a minimum beside that path, and every method's highest free energy is on that same path, which needn't be the lowest by the other methods. These calculations missed their check against measurements. ωB97M-V's barriers are 13 kJ/mol (17%) off on average for molecules in water, and order 49 of 53 clearly different pairs rightly, but its differences are about as far off as the measured ones are large. Against films' etch rates it's 27 kJ/mol (30%) off for Si, Ge and their compounds, and 44 (54%) too low for metals' oxides. It orders only 24 of 35 clear pairs of films rightly, and wrongly makes nitride faster than silica in dilute HF, and Ge slower than Si in H₂O₂."], "members": [{"member": "Si(NH₂)₂F–NHSiH₃", "note": "Associative.", "ωB97M-V": 74.1, "PBE0-D3(BJ)": 64.8, "r²SCAN-D4": 60.5, "LC-ωPBE-D3(BJ)": 68.9, "CCSD(T)": 84.1, "ωB97M-V in C-PCM": 76.8}, {"member": "SiF₃–NHSiH₃", "note": "Associative.", "ωB97M-V": 56.9, "PBE0-D3(BJ)": 55.7, "r²SCAN-D4": 47.9, "LC-ωPBE-D3(BJ)": 55.6, "CCSD(T)": 69.8, "ωB97M-V in C-PCM": 67.4}], "agreement": {"margin": 4.0, "all methods": {"on_each_member's_sign": {"agree": 2, "disagree": 0}, "on_each_pair's_order": {"agree": 1, "disagree": 0}}, "PBE0-D3(BJ) against ωB97M-V": {"on_each_member's_sign": {"agree": 2, "disagree": 0}, "on_each_pair's_order": {"agree": 1, "disagree": 0}, "mean_difference": -5.25, "mean_absolute_difference_as_percent_of_the_mean_size": 8.0, "mean_absolute_difference_in_changes_between_members_as_percent_of_their_mean_size": 47.1}, "r²SCAN-D4 against ωB97M-V": {"on_each_member's_sign": {"agree": 2, "disagree": 0}, "on_each_pair's_order": {"agree": 1, "disagree": 0}, "mean_difference": -11.3, "mean_absolute_difference_as_percent_of_the_mean_size": 17.3, "mean_absolute_difference_in_changes_between_members_as_percent_of_their_mean_size": 26.7}, "LC-ωPBE-D3(BJ) against ωB97M-V": {"on_each_member's_sign": {"agree": 2, "disagree": 0}, "on_each_pair's_order": {"agree": 1, "disagree": 0}, "mean_difference": -3.25, "mean_absolute_difference_as_percent_of_the_mean_size": 5.0, "mean_absolute_difference_in_changes_between_members_as_percent_of_their_mean_size": 22.7}, "CCSD(T) against ωB97M-V": {"on_each_member's_sign": {"agree": 2, "disagree": 0}, "on_each_pair's_order": {"agree": 1, "disagree": 0}, "mean_difference": 11.4, "mean_absolute_difference_as_percent_of_the_mean_size": 17.5, "mean_absolute_difference_in_changes_between_members_as_percent_of_their_mean_size": 16.9}, "ωB97M-V in C-PCM against ωB97M-V": {"on_each_member's_sign": {"agree": 2, "disagree": 0}, "on_each_pair's_order": {"agree": 1, "disagree": 0}, "mean_difference": 6.6, "mean_absolute_difference_as_percent_of_the_mean_size": 10.1, "mean_absolute_difference_in_changes_between_members_as_percent_of_their_mean_size": 45.3}}}, {"quantity": "the path's highest free energy above the separate reactants at 25 °C, in kJ/mol", "methods_and_checks": ["Each cluster is a free molecule, whose name gives the bond that breaks after a dash, or as atoms 1 and 2 of its SMILES, and one step's rate isn't a film's etch rate. The functionals' values are def2-TZVPD single points by PySCF 2.15.1, in SMD water unless another continuum is named, on B3LYP-D4's structures, which a learned potential proposed, and with B3LYP-D4's vibrations. Any CCSD(T) is Psi4 1.11's DLPNO, with MP2's correction to the basis limit and ωB97M-V's solvation. The separate reactants are the cluster alone, and the etchant with its waters, each at 1 mol/L but for water, which is pure. Every method's barrier is along the path whose top is the lowest found by ωB97M-V, though it may start from a minimum beside that path, and every method's highest free energy is on that same path, which needn't be the lowest by the other methods. These calculations missed their check against measurements. ωB97M-V's barriers are 13 kJ/mol (17%) off on average for molecules in water, and order 49 of 53 clearly different pairs rightly, but its differences are about as far off as the measured ones are large. Against films' etch rates it's 27 kJ/mol (30%) off for Si, Ge and their compounds, and 44 (54%) too low for metals' oxides. It orders only 24 of 35 clear pairs of films rightly, and wrongly makes nitride faster than silica in dilute HF, and Ge slower than Si in H₂O₂."], "members": [{"member": "Si(NH₂)₂F–NHSiH₃", "ωB97M-V": 74.1, "PBE0-D3(BJ)": 63.8, "r²SCAN-D4": 55.2, "LC-ωPBE-D3(BJ)": 68.7, "CCSD(T)": 84.1, "ωB97M-V in C-PCM": 73.8}, {"member": "SiF₃–NHSiH₃", "ωB97M-V": 56.9, "PBE0-D3(BJ)": 55.7, "r²SCAN-D4": 47.9, "LC-ωPBE-D3(BJ)": 55.6, "CCSD(T)": 69.8, "ωB97M-V in C-PCM": 67.4}], "agreement": {"margin": 4.0, "all methods": {"on_each_member's_sign": {"agree": 2, "disagree": 0}, "on_each_pair's_order": {"agree": 1, "disagree": 0}}, "PBE0-D3(BJ) against ωB97M-V": {"on_each_member's_sign": {"agree": 2, "disagree": 0}, "on_each_pair's_order": {"agree": 1, "disagree": 0}, "mean_difference": -5.75, "mean_absolute_difference_as_percent_of_the_mean_size": 8.8, "mean_absolute_difference_in_changes_between_members_as_percent_of_their_mean_size": 52.9}, "r²SCAN-D4 against ωB97M-V": {"on_each_member's_sign": {"agree": 2, "disagree": 0}, "on_each_pair's_order": {"agree": 1, "disagree": 0}, "mean_difference": -13.9, "mean_absolute_difference_as_percent_of_the_mean_size": 21.3, "mean_absolute_difference_in_changes_between_members_as_percent_of_their_mean_size": 57.6}, "LC-ωPBE-D3(BJ) against ωB97M-V": {"on_each_member's_sign": {"agree": 2, "disagree": 0}, "on_each_pair's_order": {"agree": 1, "disagree": 0}, "mean_difference": -3.35, "mean_absolute_difference_as_percent_of_the_mean_size": 5.1, "mean_absolute_difference_in_changes_between_members_as_percent_of_their_mean_size": 23.8}, "CCSD(T) against ωB97M-V": {"on_each_member's_sign": {"agree": 2, "disagree": 0}, "on_each_pair's_order": {"agree": 1, "disagree": 0}, "mean_difference": 11.4, "mean_absolute_difference_as_percent_of_the_mean_size": 17.5, "mean_absolute_difference_in_changes_between_members_as_percent_of_their_mean_size": 16.9}, "ωB97M-V in C-PCM against ωB97M-V": {"on_each_member's_sign": {"agree": 2, "disagree": 0}, "on_each_pair's_order": {"agree": 1, "disagree": 0}, "mean_difference": 5.1, "mean_absolute_difference_as_percent_of_the_mean_size": 8.2, "mean_absolute_difference_in_changes_between_members_as_percent_of_their_mean_size": 62.8}}}, {"quantity": "the free energy of the whole reaction with the neutral reagent, between separate molecules with no explicit water at 25 °C, in kJ/mol", "methods_and_checks": ["Each cluster is a free molecule, whose name gives the bond that breaks after a dash, or as atoms 1 and 2 of its SMILES, and one step's rate isn't a film's etch rate. The functionals' values are def2-TZVPD single points by PySCF 2.15.1, in SMD water unless another continuum is named, on B3LYP-D4's structures, which a learned potential proposed, and with B3LYP-D4's vibrations. Any CCSD(T) is Psi4 1.11's DLPNO, with MP2's correction to the basis limit and ωB97M-V's solvation. The separate reactants are the cluster alone, and the etchant with its waters, each at 1 mol/L but for water, which is pure.", "Against eight measured equilibria, ωB97M-V's net reactions are 28 kJ/mol (109%) too favourable for the four in which HF replaces a borate's OH, and 6 (47%) off on average for the rest."], "members": [{"member": "Si(NH₂)₂F–NHSiH₃", "ωB97M-V": -39.7, "PBE0-D3(BJ)": -36.4, "r²SCAN-D4": -41.8, "LC-ωPBE-D3(BJ)": -35.8, "CCSD(T)": -38.2, "ωB97M-V in C-PCM": -43.9}, {"member": "SiF₃–NHSiH₃", "ωB97M-V": -30.4, "PBE0-D3(BJ)": -28.5, "r²SCAN-D4": -34.3, "LC-ωPBE-D3(BJ)": -26.5, "CCSD(T)": -30.7, "ωB97M-V in C-PCM": -35.9}], "agreement": {"margin": 4.0, "all methods": {"on_each_member's_sign": {"agree": 2, "disagree": 0}, "on_each_pair's_order": {"agree": 1, "disagree": 0}}, "PBE0-D3(BJ) against ωB97M-V": {"on_each_member's_sign": {"agree": 2, "disagree": 0}, "on_each_pair's_order": {"agree": 1, "disagree": 0}, "mean_difference": 2.6, "mean_absolute_difference_as_percent_of_the_mean_size": 7.4, "mean_absolute_difference_in_changes_between_members_as_percent_of_their_mean_size": 15.1}, "r²SCAN-D4 against ωB97M-V": {"on_each_member's_sign": {"agree": 2, "disagree": 0}, "on_each_pair's_order": {"agree": 1, "disagree": 0}, "mean_difference": -3.0, "mean_absolute_difference_as_percent_of_the_mean_size": 8.6, "mean_absolute_difference_in_changes_between_members_as_percent_of_their_mean_size": 19.4}, "LC-ωPBE-D3(BJ) against ωB97M-V": {"on_each_member's_sign": {"agree": 2, "disagree": 0}, "on_each_pair's_order": {"agree": 1, "disagree": 0}, "mean_difference": 3.9, "mean_absolute_difference_as_percent_of_the_mean_size": 11.1, "mean_absolute_difference_in_changes_between_members_as_percent_of_their_mean_size": 0.0}, "CCSD(T) against ωB97M-V": {"on_each_member's_sign": {"agree": 2, "disagree": 0}, "on_each_pair's_order": {"agree": 1, "disagree": 0}, "mean_difference": 0.6, "mean_absolute_difference_as_percent_of_the_mean_size": 2.6, "mean_absolute_difference_in_changes_between_members_as_percent_of_their_mean_size": 19.4}, "ωB97M-V in C-PCM against ωB97M-V": {"on_each_member's_sign": {"agree": 2, "disagree": 0}, "on_each_pair's_order": {"agree": 1, "disagree": 0}, "mean_difference": -4.85, "mean_absolute_difference_as_percent_of_the_mean_size": 13.8, "mean_absolute_difference_in_changes_between_members_as_percent_of_their_mean_size": 14.0}}}]}